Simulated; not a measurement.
{"formula": "Y6Ir5Pd", "space_group": "Immm", "property": "Mössbauer parameters", "of": {"nucleus": "193Ir"}, "method": {"name": "r²SCAN", "program": "dft", "known_error": "These runs use's own PAW data, which differ from the ground state's."}, "notes": ["Spin–orbit coupling is left out, which can move the gradients at and beside Ir. In our tests it moved some heavy elements' by next to nothing, and Bi's in Bi₂Se₃ by over half."], "caution": "Some of these results are doubtful; see the notes after them.", "structure": {"cell": {"a": 4.885, "b": 6.745, "c": 14.66}, "sites": [["Y", "4g", 0, 0.2469, 0], ["Y", "8l", 0, 0.2514, 0.3318], ["Ir", "2b", 0, 0.5, 0.5], ["Ir", "4i", 0, 0, 0.1661], ["Ir", "4j", 0.5, 0, 0.3341], ["Pd", "2c", 0.5, 0.5, 0]], "relaxed_in": "r²SCAN", "starting_structure": "a guess, made by putting other elements into another crystal's structure, and relaxing or resizing it with learned potentials"}, "values": {"sites": {"Ir1": {"isomer_shift_mm_per_s": 1.71, "quadrupole_splitting_mm_per_s": null}, "Ir2": {"isomer_shift_mm_per_s": 1.31, "quadrupole_splitting_mm_per_s": -0.5, "Vzz_1e21_V_per_m2": -3.21, "asymmetry": 0.22, "Vzz_axis": "along b"}, "Ir3": {"isomer_shift_mm_per_s": 1.68, "quadrupole_splitting_mm_per_s": -0.67, "Vzz_1e21_V_per_m2": -4.32, "asymmetry": 0.01, "Vzz_axis": "along b"}}, "mean_isomer_shift_mm_per_s": 1.54}, "ground_state": {"method": "r²SCAN", "program": "dft", "energy_above_hull_meV_per_atom": 0, "magnetic_order": "none"}, "notes_on_the_results": {"notes": ["The parameters are for atoms at rest. Velocities are for the γ ray of 73 keV. The splitting has the sign of eQVzz, for the ground level's tabulated quadrupole moment Q of +751 mb (Stone, IAEA, INDC(NDS)-0833, 2021). A site's number counts its element's sites in the structure's order.", "At Ir1 the quadrupole splitting comes out as 0.15 mm/s in size. That isn't given as a value, since a coarser mesh of k-points changes it by 0.14 mm/s.", "At Ir2, a coarser mesh of k-points changes the quadrupole splitting by 0.03 mm/s.", "At Ir3, a coarser mesh of k-points changes the quadrupole splitting by 0.09 mm/s.", "By Löwdin's projections in the DFT code, Ir2's d orbitals hold 8.16 electrons, and dxy + dx²−y² − (dxz + dyz)/2 − dz² is +0.05, with z along the axis of Vzz; Ir3's d orbitals hold 8.15 electrons, and dxy + dx²−y² − (dxz + dyz)/2 − dz² is +0.06, with z along the axis of Vzz. These counts move charge from anions to cations, so they compare only between sites with like neighbours, and to about 0.03 electron. A positive imbalance makes Vzz more positive, but uneven p orbitals, which aren't counted, often outweigh it.", "The isomer shift is against Ir metal, from the density at the nucleus by a straight line that is fitted to the measured shifts of 7 sites. So few sites make the known error itself unsure, and five of them are complex ions, which we calculated in salts of our own choice."]}, "run_times": {"this_property": ["r²SCAN single point with electric field gradients (12 atoms, 960 k-points): 61 s on 4 vCPUs (Intel Xeon).", "r²SCAN single point with electric field gradients on a coarser k-mesh as a check (12 atoms, 432 k-points): 52 s on 4 vCPUs (Intel Xeon).", "r²SCAN single point (12 atoms, 432 k-points): 12 s on 16 vCPUs (AMD EPYC).", "Together these used 11 vCPU-minutes."]}}